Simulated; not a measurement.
{"formula": "TlSe", "space_group": "I4/mcm", "property": "Seebeck coefficient against doping and temperature", "of": {"carriers": "holes"}, "method": {"name": "Boltzmann equation at a constant relaxation time, on r²SCAN's bands with spin–orbit coupling and without rVV10", "program": "The DFT code and BoltzTraP2 26.3.1", "known_error": "In our tests on six undoped semimetals at 300 K, it had the wrong sign in four, and missed the measured coefficients by 9 to 177 μV/K. In later tests with the DFT code on ScAs and WSi₂, whose bands overlap by over 1 eV, it had the right signs, and missed their small coefficients by up to 7 μV/K. In our tests on 18 doped crystals with gaps under 1 eV in r²SCAN, it missed 76 measured coefficients by 24 μV/K in the median, and nine in ten by under 100."}, "notes": ["BoltzTraP2 interpolated the bands from 203 k-points that symmetry leaves distinct, and misses further points near the edges by about 1 meV.", "The undoped values hang on the gap, and the coefficient above all on the assumption that electrons and holes have the same relaxation time.", "Each mass is that of one parabolic band with as many holes and the same conductivity or Seebeck coefficient. Those are of the holes alone, and count the undoped crystal's own among them.", "The values without an axis are for grains of all orientations side by side.", "While one sign of carrier conducts, the coefficient depends on how the relaxation time changes with energy, and not on its length. The second set of values has scattering in proportion to the density of states, which in doped crystals missed measurements by more, nearly always falling short, and sometimes had the wrong sign.", "The highest power factor is sought among the dopings of 10¹⁷ to 10²¹ per cm³ that give the coefficient the carriers' own sign, and leave the Fermi level within 0.5 eV of the gap.", "Doping only moves the Fermi level in the static crystal's bands, which is crude at 10²¹ per cm³. Phonon drag and polarons are left out, and whether the crystal can be so doped or so heated isn't calculated."], "caution": "Some of these results are doubtful; see the notes after them.", "values": {"net_doping_per_cm3": [1e+18, 1e+19, 1e+20, 1e+21], "seebeck_coefficient_microvolt_per_K": {"300 K": [58, 200, 65, null], "600 K": [-99, 33, 116, null], "900 K": [-103, -63, 122, null]}, "seebeck_coefficient_with_scattering_by_density_of_states_microvolt_per_K": {"300 K": [95, 157, 36, null], "600 K": [-29, 60, 72, null], "900 K": [-23, 2, 79, null]}, "seebeck_coefficient_by_axis_microvolt_per_K": {"a": {"300 K": [131, 200, 63, null], "600 K": [-36, 86, 113, null], "900 K": [-46, -6, 128, null]}, "c": {"300 K": [-161, 195, 74, null], "600 K": [-226, -118, 128, null], "900 K": [-210, -182, 102, null]}}, "conductivity_over_relaxation_time_1e18_per_ohm_m_s": {"300 K": [0.14, 0.63, 5.6, null], "600 K": [1.2, 1.2, 5.4, null], "900 K": [3.3, 3.2, 5.5, null]}, "conductivity_over_relaxation_time_by_axis_1e18_per_ohm_m_s": {"a": {"300 K": [0.16, 0.8, 7.0, null], "600 K": [1.3, 1.4, 6.6, null], "900 K": [3.3, 3.3, 6.5, null]}, "c": {"300 K": [0.1, 0.29, 3.0, null], "600 K": [1.2, 0.97, 3.0, null], "900 K": [3.5, 3.1, 3.5, null]}}, "undoped_seebeck_coefficient_microvolt_per_K": {"300 K": -142, "600 K": -113, "900 K": -107}, "undoped_seebeck_coefficient_with_scattering_by_density_of_states_microvolt_per_K": {"300 K": -67, "600 K": -40, "900 K": -26}, "undoped_seebeck_coefficient_by_axis_microvolt_per_K": {"a": {"300 K": -61, "600 K": -51, "900 K": -51}, "c": {"300 K": -309, "600 K": -234, "900 K": -212}}, "undoped_conductivity_over_relaxation_time_1e18_per_ohm_m_s": {"300 K": 0.14, "600 K": 1.3, "900 K": 3.4}, "undoped_conductivity_over_relaxation_time_by_axis_1e18_per_ohm_m_s": {"a": {"300 K": 0.14, "600 K": 1.3, "900 K": 3.3}, "c": {"300 K": 0.14, "600 K": 1.3, "900 K": 3.5}}, "undoped_carriers_of_each_sign_per_cm3": {"300 K": 7.7e+17, "600 K": 7.7e+18, "900 K": 2.3e+19}, "fermi_level_below_the_valence_band_top_eV": {"300 K": [-0.05, 0.01, 0.15, null], "600 K": [-0.05, -0.02, 0.14, null], "900 K": [-0.04, -0.03, 0.11, null]}, "conductivity_mass_in_electron_masses": {"300 K": [0.45, 0.45, 0.5, null], "600 K": [0.48, 0.48, 0.53, null], "900 K": [0.53, 0.53, 0.57, null]}, "seebeck_mass_in_electron_masses": {"300 K": [0.47, 0.47, 0.48, null], "600 K": [0.48, 0.48, 0.48, null], "900 K": [0.49, 0.49, 0.49, null]}, "highest_power_factor_over_relaxation_time_1e10_W_per_m_K2_s": {"300 K": 3.0, "600 K": 7.2, "900 K": 11}, "doping_at_that_power_factor_per_cm3": {"300 K": 3e+19, "600 K": 1e+20, "900 K": 2e+20}, "seebeck_coefficient_at_that_power_factor_microvolt_per_K": {"300 K": 134, "600 K": 116, "900 K": 102}, "gap_of_these_bands_eV": 0.13}, "structure": {"cell": {"a": 8.022, "c": 7.028}, "sites": [["Tl", "4a", 0, 0, 0.25], ["Tl", "4b", 0, 0.5, 0.25], ["Se", "8h", 0.1802, 0.6802, 0]], "relaxed_in": "r²SCAN+rVV10", "starting_structure": "a measured one from the Crystallography Open Database"}, "ground_state": {"method": "r²SCAN+rVV10", "program": "dft", "energy_above_hull_meV_per_atom": 0, "magnetic_order": "none"}, "notes_on_the_results": {"notes": ["The undoped crystal's own electrons and holes change the coefficient by 10 μV/K or more up to 10¹⁸ per cm³ at 300 K, up to 10¹⁹ at 600 K and up to 10²⁰ at 900 K, and the second set's often at heavier doping and lower temperature too. Those values, of which some even have their sign reversed, hang on the gap, and on giving electrons and holes the same relaxation time. r²SCAN usually makes a gap too narrow. HSE06 gives these bands a gap of 0.44 eV.", "The bands have a gap of 0.13 eV, against a gap of 0.16 eV without spin–orbit coupling. A narrow gap or an overlap can change much with the method, and these results with it.", "Within 0.3 eV of their top, the valence bands have maxima at the zone-boundary point k = (1, 0, 0) (one valley). Here k is in the reciprocal axes of the conventional cell. Valleys with a barrier of under 15 meV between them count as one.", "A null Seebeck coefficient at one doping is where the Fermi level would lie over 0.5 eV beyond the gap, which wasn't calculated.", "The remaining notes are on the crystal's structure and ground state.", "Learned potentials relaxed some other structures of this formula and put them higher, and DFT didn't calculate them, so one may still be lower.", "In r²SCAN+rVV10, a gap as narrow as this crystal's is often half the real one, or less."]}, "run_times": {"this_property": ["r²SCAN single point, 2 runs (8 atoms): 5 s (45 k-points) and 16 s (192 k-points) on 4 vCPUs (AMD EPYC).", "r²SCAN single point with band energies, 5 runs (8 atoms, 5×5×5 k-mesh): from 8 s (bands at 16 k-points) to 13 s (bands at 60 k-points) on 4 vCPUs (AMD EPYC), summing to 46 s.", "r²SCAN+SOC single point with band energies, 3 runs (8 atoms, 5×5×5 k-mesh): from 12 s (bands at 27 k-points) to 28 s (bands at 111 k-points) on 16 vCPUs (AMD EPYC), summing to 57 s.", "BoltzTraP2, band interpolation and Boltzmann transport (8 atoms, 4 bands, 203 irreducible k-points): 3 s on 4 vCPUs (AMD EPYC).", "BoltzTraP2, band interpolation and search for valleys (8 atoms, 4 bands, 203 irreducible k-points): 2 s on 4 vCPUs (AMD EPYC).", "Together these used 20 vCPU-minutes."]}}